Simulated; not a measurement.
{"formula": "Rb2Ga2P2S9", "space_group": "Pmn2_1", "property": "spin–orbit splittings at the band edges", "method": {"name": "r²SCAN with spin–orbit coupling", "program": "dft", "known_error": "In our tests on 11 semiconductors with no atom heavier than tellurium, r²SCAN's split-off energies were typically 5% under the measured ones (in Carrier and Wei, arXiv:cond-mat/0403409), while its gaps are usually too narrow, and its spin splittings have had only one test against measurement (Sakano et al., arXiv:1205.3005)."}, "notes": ["The bands, and so the gap, were made self-consistent with spin–orbit coupling, with no atom moved.", "Coordinates of k are in the reciprocal axes of the conventional cell.", "The remaining notes are on the crystal's structure and ground state.", "The gap in r²SCAN+rVV10 is typically 20 to 30% too narrow, by our tests."], "structure": {"cell": {"a": 7.06, "b": 11.841, "c": 9.64}, "sites": [["Rb", "2a", 0, 0.0988, 0], ["Rb", "2a", 0, 0.6135, 0.3413], ["Ga", "4b", 0.2422, 0.2967, 0.3019], ["P", "2a", 0, 0.0563, 0.4227], ["P", "2a", 0, 0.3125, 0.6179], ["S", "2a", 0, 0.1328, 0.6222], ["S", "2a", 0, 0.3468, 0.8176], ["S", "2a", 0, 0.3587, 0.1744], ["S", "2a", 0, 0.6486, 0.6898], ["S", "2a", 0, 0.8945, 0.468], ["S", "4b", 0.242, 0.1005, 0.3171], ["S", "4b", 0.2422, 0.3718, 0.5238]], "relaxed_in": "r²SCAN+rVV10", "starting_structure": "a measured one from the Crystallography Open Database"}, "values": {"r²SCAN_gap_without_the_coupling_eV": 2.93, "r²SCAN_gap_with_the_coupling_eV": 2.93, "valence_top_at": "near k = (0.17, 0.5, 0)", "conduction_bottom_at": "near k = (0, 0.33, 0)", "valence_spin_splitting_meV": 6, "valence_spin_splitting_coefficient_α_eV_Å": "under 0.05", "conduction_spin_splitting_meV": 1}, "ground_state": {"method": "r²SCAN+rVV10", "program": "dft", "energy_above_hull_meV_per_atom": 0, "magnetic_order": "none"}, "notes_on_the_results": {"notes": ["Without the coupling, neither edge is a threefold level that lies clear of the other bands, so no split-off energy is given.", "Spins at the valence edge: the band's two branches lie 6.0 meV apart. The edge lies 0.148 Å⁻¹ from the zone-boundary point k = (0, 0.5, 0), where time reversal makes them meet, and 1.7 meV higher than the band there. Near that point they have no splitting that is linear in k, or one with a coefficient under 0.05 eV Å. The fit gives about 0.022, which is too small to be resolved here.", "Spins at the conduction edge: the band's two branches lie 1.4 meV apart. The edge lies 0.088 Å⁻¹ from the zone-boundary point k = (0, 0.5, 0), where time reversal makes them meet, and 2.0 meV lower than the band there. That is more than the splitting, so the edge has been moved by something else, and no linear coefficient describes it."]}, "run_times": {"this_property": ["r²SCAN single point (30 atoms, 12 k-points): 29 s on 4 vCPUs (AMD EPYC).", "r²SCAN single point (30 atoms, 48 k-points): 24 s on 16 vCPUs (AMD EPYC).", "r²SCAN single point with band energies, 3 runs (30 atoms, 12 k-points): from 15 s (bands at 7 k-points) to 27 s (bands at 47 k-points) on 16 vCPUs (AMD EPYC), summing to 64 s.", "r²SCAN+SOC single point with band energies (30 atoms, 12 k-points, with a search for the band edges over many further k-points): 3.2 min on 16 vCPUs (AMD EPYC).", "Together these used 76 vCPU-minutes."]}}